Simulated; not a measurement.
{"formula": "In7Br9", "space_group": "Pa-3", "property": "Bader charges", "method": {"name": "r²SCAN+rVV10, with Bader's analysis of the density", "program": "our DFT code", "known_error": "In our tests on over 100 crystals, our DFT code's and VASP's mean charges of an element differed by 0.01 e in the median, and by about 0.3 e at most, in perchlorates, where our DFT code's match a calculation with all the electrons."}, "notes": ["Sites are numbered by element in the order of the structure's list, and are given only where an element's atoms differ by 0.05 e or more.", "A Bader charge is not an oxidation state: in a salt it's usually smaller, and in an alloy it also counts how the atoms share the space.", "Our own script averages the atoms' charges, and gives any maximum of the density on a bond between two like atoms of a non-metal or metalloid to those atoms.", "The remaining notes are on the crystal's structure and ground state.", "The gap of a halide in r²SCAN+rVV10 is typically 25 to 35% too narrow, by our tests."], "values": {"mean_charges_e": {"In": 0.83, "Br": -0.65}, "charges_of_unlike_sites_e": {"In1": 1.52, "In2": 0.72, "Br1": -0.69, "Br2": -0.67, "Br3": -0.63}, "mean_basin_volumes_Å3": {"In": 27.2, "Br": 33.9}}, "structure": {"cell": {"a": 12.559}, "sites": [["In", "4a", 0, 0, 0], ["In", "24d", 0.0699, 0.1746, 0.6822], ["Br", "4b", 0.5, 0.5, 0.5], ["Br", "8c", 0.3295, 0.3295, 0.3295], ["Br", "24d", 0.0475, 0.5531, 0.2978]], "relaxed_in": "r²SCAN+rVV10", "starting_structure": "a calculated one from the Materials Project"}, "ground_state": {"method": "r²SCAN+rVV10", "program": "our DFT code", "energy_above_hull_meV_per_atom": 0, "magnetic_order": "none"}, "run_times": {"this_property": ["Our DFT code, r²SCAN+rVV10 single point with Bader charges (64 atoms, 3×3×3 k-mesh): 46 s on 16 vCPUs (Intel Xeon)."]}}